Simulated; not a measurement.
{"formula": "BaPtSb2", "space_group": "Cmcm", "property": "Mössbauer parameters", "of": {"nucleus": "121Sb"}, "method": {"name": "r²SCAN+rVV10", "program": "dft", "known_error": "In our tests its isomer shifts missed 16 measured ones by 0.5 mm/s on average, and its quadrupole couplings missed 83 measured ones of various elements, three of them Sb's, by 10% in the median."}, "notes": ["The parameters are for atoms at rest. Velocities are for the γ ray of 37.13 keV. The coupling is eQVzz, for the ground level's tabulated quadrupole moment Q of −543 mb (Stone, IAEA, INDC(NDS)-0833, 2021). A site's number counts its element's sites in the structure's order.", "The isomer shift is against InSb, from the density at the nucleus by a straight line that is fitted to the measured shifts of 16 sites. In our tests that line put InSb itself at +0.47 mm/s, and not at zero. How well it ranks similar crystals hasn't been tested.", "Spin–orbit coupling is left out, which can move the gradients at and beside Pt and Sb. In our tests it moved some heavy elements' by next to nothing, and Bi's in Bi₂Se₃ by over half.", "Where the asymmetry is near 1, the signs and Vzz's axis say little."], "values": {"sites": {"Sb1": {"isomer_shift_mm_per_s": -0.55, "quadrupole_coupling_mm_per_s": -13.57, "Vzz_1e21_V_per_m2": 31.0, "asymmetry": 0.95, "Vzz_axis": "along c"}, "Sb2": {"isomer_shift_mm_per_s": -0.14, "quadrupole_coupling_mm_per_s": 7.26, "Vzz_1e21_V_per_m2": -16.6, "asymmetry": 0.09, "Vzz_axis": "along b"}}, "mean_isomer_shift_mm_per_s": -0.35}, "structure": {"cell": {"a": 4.872, "b": 18.356, "c": 4.978}, "sites": [["Ba", "4c", 0, 0.1063, 0.25], ["Pt", "4c", 0, 0.3115, 0.25], ["Sb", "4c", 0, 0.4574, 0.25], ["Sb", "4c", 0, 0.7482, 0.25]], "relaxed_in": "r²SCAN+rVV10", "starting_structure": "a calculated one, made by putting other elements into a structure from the Materials Project or the Crystallography Open Database and relaxing it with the learned potential PET-OMat"}, "ground_state": {"method": "r²SCAN+rVV10", "program": "dft", "energy_above_hull_meV_per_atom": 0, "magnetic_order": "none"}, "notes_on_the_results": {"notes": ["By Löwdin's projections, Sb1's valence shell holds 1.61 s and 3.47 p electrons, of which the p orbital along the axis of Vzz holds 0.94 electrons, and the two across it 1.27 each on average; Sb2's valence shell holds 1.63 s and 3.33 p electrons, of which the p orbital along the axis of Vzz holds 1.23 electrons, and the two across it 1.05 each on average. These counts move charge from anions to cations, so they compare only between sites with like neighbours, and to about 0.03 electron. In our tests such counts followed large changes of a gradient, but not always those of about 10%. In a few test crystals an s electron was worth about −19 mm/s of shift, and a p electron +1."]}, "run_times": {"this_property": ["r²SCAN+rVV10 single point with electric field gradients, 2 runs (8 atoms): 20 s (972 k-points) and 26 s (1,944 k-points) on 16 vCPUs (AMD EPYC).", "r²SCAN+rVV10 single point (8 atoms, 400 k-points): 17 s on 16 vCPUs (AMD EPYC).", "Together these used 17 vCPU-minutes."]}}